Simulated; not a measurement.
{"material": "monolayer Sb₂Te₃ on Sn(100)", "family": "contacts to monolayer semiconductors", "design": {"channel": "Sb2Te3", "contact": "Sn", "face": null}, "system": "monolayer Sb₂Te₃ on Sn(100)", "channel": "Sb₂Te₃", "contact": "Sn", "contact_structure": "white tin", "contact_face": "(100)", "method": "One unstrained sheet on a slab of the contact, relaxed in r²SCAN+rVV10 by our DFT code, with 0.1 eV of Gaussian smearing, from a structure that the learned potential PET-MAD had chosen and relaxed. The free sheet's HSE06 band edges, with spin–orbit shifts from r²SCAN in VASP, are placed by the electrostatic potential at the sheet's innermost atoms. The values are the cells' weighted mean.", "check_against_measurements": {"summary": "Against published spectra of 18 monolayers on clean conductors (such as those of Bruix et al.), hole barriers were 0.20 eV off (root mean square, and 0.64 at worst), and the change from one channel to another 0.13 eV off, while three monolayer transistors' electron barriers (Xing et al. and Liu et al.) were 0.16 to 0.63 eV under the calculated ones. The change from one contact to another is much less sure: in those spectra it was 0.23 eV off, no better than predicting no change (0.20), and in devices, mostly of thicker flakes that were calculated as one sheet, it was 0.34 eV off against 0.42, a gain that rests on one laboratory's series, with only 5 of 14 large calculated changes measured at half their size or more. One more measured contact gave no result, as its relaxation didn't settle. A later comparison, with one spectrum each of MoSSe, WSSe, PtTe₂, phosphorene, arsenene and PbI₂ (such as that of Sakano et al.), was worse: their hole barriers were 0.38 eV off (0.73 for phosphorene), and a change of channel 0.41 eV, against 0.73 for predicting none. Beyond those, only the dichalcogenides of Mo and W, PtSe₂, InSe and GaSe were compared. The other properties, the metallic compounds and most of the other contacts weren't.", "properties": {"electron barrier": {"bar": "missed, with an error of 0.23 eV in a change of contact in spectra, against 0.20 for predicting no change, though it met the bar in devices and, over all the spectra, for a change of channel", "least_change_taken_as_resolved": "0.45 eV"}, "hole barrier": {"bar": "missed, with an error of 0.23 eV in a change of contact in spectra, against 0.20 for predicting no change, though it met the bar in devices and, over all the spectra, for a change of channel", "least_change_taken_as_resolved": "0.45 eV"}}, "failed": {"a barrier's change between two contacts, against spectra": "an error in a change of 0.23 eV, against a bar of 0.40 and 0.20 for predicting no change, though it beat that against devices"}}, "limits": "This is an ideal, clean and static contact to an undoped sheet, unlike a metal that is evaporated straight onto one. The free sheet's edges are moved rigidly, which leaves out the contact's screening of the gap and the mixing of their states. Barriers read from transistors can be far lower. Only pure Fe, Co and Ni have spin, and no charge density wave is looked for, though a contact's free top layer can relax into one. The sheet can shift one thin slab's work function by up to about 0.3 eV.", "caution": "Some of these results are doubtful; see the notes after them.", "definitions": "The electron barrier is the sheet's conduction edge less the Fermi level, and the hole barrier the Fermi level less its valence edge. The spacing is between the two facing planes of atoms. The work of separation parts the two without letting either relax.", "free_sheet": {"structure": "quintuple layer", "lattice_A": [4.263, 4.263], "ionisation_energy_eV": 5.16, "electron_affinity_eV": 4.426}, "values": {"electron_barrier_eV": -0.111, "hole_barrier_eV": 0.845, "work_function_of_slab_underside_eV": 4.212, "vacuum_level_change_on_adding_sheet_eV": 0.155, "rigid_work_of_separation_J_per_m2": 0.44, "spacing_between_outer_planes_A": 3.178}, "cells": [{"contact_thickness": "4 planes", "contact_strains": [0.0284, -0.0363], "area_A2": 110.19, "weight": 0.5, "values": {"electron_barrier_eV": -0.122, "hole_barrier_eV": 0.856, "work_function_of_slab_underside_eV": 4.191, "vacuum_level_change_on_adding_sheet_eV": 0.161, "rigid_work_of_separation_J_per_m2": 0.451, "spacing_between_outer_planes_A": 3.198}, "largest_force_eV_per_A": 0.006, "structure_from_learned_potential": {"cell_A": [[-2.132, 11.076, 0.0], [-8.527, -7.384, 0.0], [0.0, 0.0, 33.312]], "symbols": ["Sb", "Sb", "Te", "Te", "Te", "Sb", "Sb", "Te", "Te", "Te", "Sb", "Sb", "Te", "Te", "Te", "Sb", "Sb", "Te", "Te", "Te", "Sb", "Sb", "Te", "Te", "Te", "Sb", "Sb", "Te", "Te", "Te", "Sb", "Sb", "Te", "Te", "Te", "Sn", "Sn", "Sn", "Sn", "Sn", "Sn", "Sn", "Sn", "Sn", "Sn", "Sn", "Sn", "Sn", "Sn", "Sn", "Sn", "Sn", "Sn", "Sn", "Sn", "Sn", "Sn", "Sn", "Sn", "Sn", "Sn", "Sn", "Sn", "Sn", "Sn", "Sn", "Sn", "Sn", "Sn", "Sn", "Sn", "Sn", "Sn", "Sn", "Sn", "Sn", "Sn", "Sn", "Sn", "Sn", "Sn", "Sn", "Sn"], "positions_A": [[-9.412, 3.099, 20.646], [-9.446, 5.554, 24.604], [-7.316, 4.319, 22.584], [-9.449, 3.091, 26.304], [-9.45, 5.555, 18.871], [-11.582, 6.75, 20.624], [-11.577, 9.249, 24.597], [-9.436, 8.017, 22.589], [-11.582, 6.78, 26.302], [-11.582, 9.25, 18.873], [-7.358, 6.807, 20.626], [-7.312, 9.242, 24.598], [-5.189, 8.014, 22.599], [-7.323, 6.785, 26.305], [-7.321, 9.24, 18.88], [-9.426, 10.506, 20.628], [-9.463, 12.932, 24.6], [-7.318, 11.704, 22.588], [-9.452, 10.481, 26.306], [-9.439, 12.956, 18.884], [-3.051, 6.775, 20.595], [-3.064, 9.247, 24.598], [-0.926, 8.014, 22.599], [-3.053, 6.784, 26.293], [-3.048, 9.225, 18.892], [-5.188, 10.44, 20.642], [-5.184, 12.941, 24.606], [-3.055, 11.711, 22.585], [-5.187, 10.469, 26.312], [-5.164, 12.933, 18.89], [-7.286, 14.182, 20.629], [-7.314, 16.617, 24.606], [-5.181, 15.392, 22.608], [-7.316, 14.166, 26.306], [-7.309, 16.621, 18.861], [-0.09, 0.14, 15.722], [-4.411, -3.578, 15.732], [-2.179, 2.563, 15.757], [-6.541, -1.064, 15.736], [-4.343, 4.976, 15.773], [-8.641, 1.401, 15.757], [-7.831, 4.746, 15.753], [-3.681, 8.526, 15.78], [-7.838, -3.807, 15.751], [-3.627, -0.138, 15.707], [-1.528, 6.102, 15.782], [-5.721, 2.278, 15.732], [-7.46, -4.308, 12.799], [-3.196, -0.616, 12.799], [-9.591, -1.847, 12.799], [-5.328, 1.845, 12.799], [-3.196, 7.999, 12.799], [-7.46, 4.306, 12.799], [-4.796, -3.078, 12.798], [-0.532, 0.614, 12.798], [-6.927, -0.617, 12.798], [-2.664, 3.075, 12.798], [-9.059, 1.845, 12.798], [-4.796, 5.537, 12.798], [-6.393, -1.233, 9.891], [-2.129, 2.459, 9.891], [-8.524, 1.229, 9.891], [-4.261, 4.921, 9.891], [-10.656, 3.69, 9.891], [-6.393, 7.382, 9.891], [-3.729, -0.002, 9.89], [-7.992, -3.694, 9.89], [-5.86, 2.459, 9.89], [-1.597, 6.151, 9.89], [-7.992, 4.92, 9.89], [-3.729, 8.613, 9.89], [-5.326, 1.843, 7.001], [-9.589, -1.849, 7.001], [-7.458, 4.304, 7.001], [-3.194, 7.997, 7.001], [-7.458, -4.31, 7.001], [-3.194, -0.618, 7.001], [-2.662, 3.073, 7.0], [-6.925, -0.619, 7.0], [-4.793, 5.535, 7.0], [-9.057, 1.843, 7.0], [-4.793, -3.08, 7.0], [-0.53, 0.612, 7.0]]}, "structure_after_dft": {"cell_A": [[-2.132, 11.076, 0.0], [-8.527, -7.384, 0.0], [0.0, 0.0, 33.312]], "symbols": ["Sb", "Sb", "Te", "Te", "Te", "Sb", "Sb", "Te", "Te", "Te", "Sb", "Sb", "Te", "Te", "Te", "Sb", "Sb", "Te", "Te", "Te", "Sb", "Sb", "Te", "Te", "Te", "Sb", "Sb", "Te", "Te", "Te", "Sb", "Sb", "Te", "Te", "Te", "Sn", "Sn", "Sn", "Sn", "Sn", "Sn", "Sn", "Sn", "Sn", "Sn", "Sn", "Sn", "Sn", "Sn", "Sn", "Sn", "Sn", "Sn", "Sn", "Sn", "Sn", "Sn", "Sn", "Sn", "Sn", "Sn", "Sn", "Sn", "Sn", "Sn", "Sn", "Sn", "Sn", "Sn", "Sn", "Sn", "Sn", "Sn", "Sn", "Sn", "Sn", "Sn", "Sn", "Sn", "Sn", "Sn", "Sn", "Sn"], "positions_A": [[-9.426, 3.099, 20.668], [-9.443, 5.555, 24.653], [-7.315, 4.324, 22.659], [-9.448, 3.088, 26.347], [-9.452, 5.55, 18.896], [-11.581, 6.753, 20.654], [-11.577, 9.253, 24.638], [-9.449, 8.015, 22.655], [-11.583, 6.784, 26.347], [-11.574, 9.24, 18.927], [-7.35, 6.797, 20.659], [-7.315, 9.24, 24.657], [-5.186, 8.005, 22.65], [-7.315, 6.782, 26.346], [-7.315, 9.241, 18.926], [-9.429, 10.491, 20.676], [-9.454, 12.94, 24.652], [-7.316, 11.706, 22.644], [-9.445, 10.476, 26.348], [-9.443, 12.943, 18.93], [-3.053, 6.786, 20.634], [-3.058, 9.241, 24.647], [-0.924, 8.014, 22.652], [-3.052, 6.783, 26.346], [-3.044, 9.245, 18.933], [-5.188, 10.457, 20.69], [-5.175, 12.944, 24.654], [-3.053, 11.704, 22.651], [-5.183, 10.473, 26.35], [-5.188, 12.933, 18.936], [-7.307, 14.174, 20.676], [-7.307, 16.62, 24.641], [-5.177, 15.396, 22.659], [-7.314, 14.165, 26.348], [-7.324, 16.63, 18.919], [-0.158, 0.176, 15.727], [-4.455, -3.525, 15.725], [-2.234, 2.647, 15.722], [-6.566, -1.02, 15.722], [-4.391, 5.055, 15.726], [-8.695, 1.441, 15.734], [-7.822, 4.713, 15.74], [-3.624, 8.432, 15.719], [-7.803, -3.857, 15.739], [-3.574, -0.172, 15.712], [-1.457, 6.024, 15.719], [-5.704, 2.258, 15.722], [-7.46, -4.308, 12.794], [-3.196, -0.616, 12.794], [-9.591, -1.847, 12.794], [-5.328, 1.845, 12.794], [-3.196, 7.999, 12.794], [-7.46, 4.306, 12.794], [-4.796, -3.078, 12.794], [-0.532, 0.614, 12.794], [-6.927, -0.617, 12.794], [-2.664, 3.075, 12.794], [-9.059, 1.845, 12.794], [-4.796, 5.537, 12.794], [-6.393, -1.233, 9.827], [-2.129, 2.459, 9.827], [-8.524, 1.229, 9.827], [-4.261, 4.921, 9.827], [-10.656, 3.69, 9.827], [-6.393, 7.382, 9.827], [-3.729, -0.002, 9.827], [-7.992, -3.694, 9.827], [-5.86, 2.459, 9.827], [-1.597, 6.151, 9.827], [-7.992, 4.92, 9.827], [-3.729, 8.613, 9.827], [-5.326, 1.843, 6.951], [-9.589, -1.849, 6.951], [-7.458, 4.304, 6.951], [-3.194, 7.997, 6.951], [-7.458, -4.31, 6.951], [-3.194, -0.618, 6.951], [-2.662, 3.073, 6.95], [-6.925, -0.619, 6.95], [-4.793, 5.535, 6.95], [-9.057, 1.843, 6.95], [-4.793, -3.08, 6.95], [-0.53, 0.612, 6.95]]}}, {"contact_thickness": "5 planes", "contact_strains": [0.0284, -0.0363], "area_A2": 110.19, "weight": 0.5, "values": {"electron_barrier_eV": -0.099, "hole_barrier_eV": 0.833, "work_function_of_slab_underside_eV": 4.233, "vacuum_level_change_on_adding_sheet_eV": 0.149, "rigid_work_of_separation_J_per_m2": 0.428, "spacing_between_outer_planes_A": 3.157}, "largest_force_eV_per_A": 0.015, "structure_from_learned_potential": {"cell_A": [[-2.132, 11.076, 0.0], [-8.527, -7.384, 0.0], [0.0, 0.0, 36.245]], "symbols": ["Sb", "Sb", "Te", "Te", "Te", "Sb", "Sb", "Te", "Te", "Te", "Sb", "Sb", "Te", "Te", "Te", "Sb", "Sb", "Te", "Te", "Te", "Sb", "Sb", "Te", "Te", "Te", "Sb", "Sb", "Te", "Te", "Te", "Sb", "Sb", "Te", "Te", "Te", "Sn", "Sn", "Sn", "Sn", "Sn", "Sn", "Sn", "Sn", "Sn", "Sn", "Sn", "Sn", "Sn", "Sn", "Sn", "Sn", "Sn", "Sn", "Sn", "Sn", "Sn", "Sn", "Sn", "Sn", "Sn", "Sn", "Sn", "Sn", "Sn", "Sn", "Sn", "Sn", "Sn", "Sn", "Sn", "Sn", "Sn", "Sn", "Sn", "Sn", "Sn", "Sn", "Sn", "Sn", "Sn", "Sn", "Sn", "Sn", "Sn", "Sn", "Sn", "Sn", "Sn", "Sn", "Sn", "Sn", "Sn", "Sn", "Sn", "Sn"], "positions_A": [[-9.414, 3.101, 23.578], [-9.448, 5.555, 27.537], [-7.318, 4.321, 25.517], [-9.451, 3.092, 29.237], [-9.453, 5.556, 21.804], [-11.584, 6.752, 23.556], [-11.579, 9.25, 27.53], [-9.438, 8.018, 25.522], [-11.585, 6.781, 29.235], [-11.584, 9.252, 21.804], [-7.358, 6.808, 23.558], [-7.314, 9.243, 27.53], [-5.191, 8.015, 25.531], [-7.325, 6.787, 29.238], [-7.323, 9.242, 21.813], [-9.429, 10.507, 23.559], [-9.465, 12.934, 27.533], [-7.32, 11.706, 25.519], [-9.455, 10.482, 29.238], [-9.44, 12.957, 21.817], [-3.053, 6.776, 23.526], [-3.066, 9.248, 27.53], [-0.928, 8.015, 25.531], [-3.056, 6.786, 29.226], [-3.05, 9.228, 21.824], [-5.19, 10.442, 23.574], [-5.186, 12.942, 27.538], [-3.057, 11.713, 25.516], [-5.189, 10.471, 29.245], [-5.167, 12.934, 21.823], [-7.288, 14.183, 23.561], [-7.316, 16.619, 27.538], [-5.183, 15.393, 25.54], [-7.318, 14.168, 29.239], [-7.312, 16.623, 21.794], [-0.091, 0.14, 18.65], [-4.414, -3.577, 18.66], [-2.18, 2.564, 18.684], [-6.544, -1.062, 18.663], [-4.345, 4.976, 18.699], [-8.643, 1.404, 18.684], [-7.833, 4.748, 18.68], [-3.684, 8.528, 18.708], [-7.84, -3.804, 18.677], [-3.63, -0.135, 18.635], [-1.531, 6.105, 18.709], [-5.723, 2.279, 18.659], [-7.46, -4.308, 15.729], [-3.196, -0.616, 15.729], [-9.591, -1.847, 15.729], [-5.328, 1.845, 15.729], [-3.196, 7.999, 15.729], [-7.46, 4.306, 15.729], [-4.796, -3.078, 15.728], [-0.532, 0.614, 15.728], [-6.927, -0.617, 15.728], [-2.664, 3.075, 15.728], [-9.059, 1.845, 15.728], [-4.796, 5.537, 15.728], [-6.393, -1.233, 12.818], [-2.129, 2.459, 12.818], [-8.524, 1.229, 12.818], [-4.261, 4.921, 12.818], [-10.656, 3.69, 12.818], [-6.393, 7.382, 12.818], [-3.729, -0.002, 12.817], [-7.992, -3.694, 12.817], [-5.86, 2.459, 12.817], [-1.597, 6.151, 12.817], [-7.992, 4.92, 12.817], [-3.729, 8.613, 12.817], [-5.326, 1.843, 9.889], [-9.589, -1.849, 9.889], [-7.458, 4.304, 9.889], [-3.194, 7.997, 9.889], [-7.458, -4.31, 9.889], [-3.194, -0.618, 9.889], [-2.662, 3.073, 9.888], [-6.925, -0.619, 9.888], [-4.793, 5.535, 9.888], [-9.057, 1.843, 9.888], [-4.793, -3.08, 9.888], [-0.53, 0.612, 9.888], [-4.259, 4.919, 7.001], [-8.522, 1.227, 7.001], [-6.39, 7.38, 7.001], [-10.654, 3.688, 7.001], [-6.39, -1.235, 7.001], [-2.127, 2.457, 7.001], [-1.595, 6.149, 7.0], [-5.858, 2.457, 7.0], [-3.726, 8.611, 7.0], [-7.99, 4.918, 7.0], [-3.726, -0.004, 7.0], [-7.99, -3.696, 7.0]]}, "structure_after_dft": {"cell_A": [[-2.132, 11.076, 0.0], [-8.527, -7.384, 0.0], [0.0, 0.0, 36.245]], "symbols": ["Sb", "Sb", "Te", "Te", "Te", "Sb", "Sb", "Te", "Te", "Te", "Sb", "Sb", "Te", "Te", "Te", "Sb", "Sb", "Te", "Te", "Te", "Sb", "Sb", "Te", "Te", "Te", "Sb", "Sb", "Te", "Te", "Te", "Sb", "Sb", "Te", "Te", "Te", "Sn", "Sn", "Sn", "Sn", "Sn", "Sn", "Sn", "Sn", "Sn", "Sn", "Sn", "Sn", "Sn", "Sn", "Sn", "Sn", "Sn", "Sn", "Sn", "Sn", "Sn", "Sn", "Sn", "Sn", "Sn", "Sn", "Sn", "Sn", "Sn", "Sn", "Sn", "Sn", "Sn", "Sn", "Sn", "Sn", "Sn", "Sn", "Sn", "Sn", "Sn", "Sn", "Sn", "Sn", "Sn", "Sn", "Sn", "Sn", "Sn", "Sn", "Sn", "Sn", "Sn", "Sn", "Sn", "Sn", "Sn", "Sn", "Sn", "Sn"], "positions_A": [[-9.424, 3.103, 23.591], [-9.442, 5.555, 27.567], [-7.315, 4.324, 25.573], [-9.449, 3.088, 29.258], [-9.454, 5.55, 21.816], [-11.582, 6.755, 23.578], [-11.578, 9.255, 27.557], [-9.447, 8.017, 25.569], [-11.584, 6.78, 29.262], [-11.581, 9.247, 21.842], [-7.354, 6.8, 23.583], [-7.316, 9.239, 27.571], [-5.19, 8.007, 25.568], [-7.318, 6.787, 29.26], [-7.321, 9.245, 21.847], [-9.428, 10.498, 23.595], [-9.459, 12.938, 27.569], [-7.319, 11.707, 25.555], [-9.449, 10.475, 29.262], [-9.441, 12.947, 21.849], [-3.054, 6.784, 23.555], [-3.062, 9.241, 27.562], [-0.928, 8.016, 25.578], [-3.053, 6.788, 29.259], [-3.047, 9.242, 21.85], [-5.188, 10.457, 23.613], [-5.175, 12.944, 27.575], [-3.054, 11.711, 25.564], [-5.19, 10.477, 29.263], [-5.184, 12.933, 21.855], [-7.3, 14.178, 23.597], [-7.309, 16.617, 27.561], [-5.18, 15.4, 25.576], [-7.314, 14.167, 29.263], [-7.319, 16.633, 21.835], [-0.141, 0.168, 18.691], [-4.46, -3.537, 18.683], [-2.211, 2.625, 18.677], [-6.563, -1.02, 18.681], [-4.385, 5.04, 18.684], [-8.695, 1.445, 18.697], [-7.821, 4.722, 18.701], [-3.654, 8.455, 18.684], [-7.799, -3.84, 18.695], [-3.586, -0.164, 18.669], [-1.473, 6.04, 18.677], [-5.701, 2.259, 18.683], [-7.46, -4.308, 15.728], [-3.196, -0.616, 15.728], [-9.591, -1.847, 15.728], [-5.328, 1.845, 15.728], [-3.196, 7.999, 15.728], [-7.46, 4.306, 15.728], [-4.796, -3.078, 15.727], [-0.532, 0.614, 15.727], [-6.927, -0.617, 15.727], [-2.664, 3.075, 15.727], [-9.059, 1.845, 15.727], [-4.796, 5.537, 15.727], [-6.393, -1.233, 12.794], [-2.129, 2.459, 12.794], [-8.524, 1.229, 12.794], [-4.261, 4.921, 12.794], [-10.656, 3.69, 12.794], [-6.393, 7.382, 12.794], [-3.729, -0.002, 12.793], [-7.992, -3.694, 12.793], [-5.86, 2.459, 12.793], [-1.597, 6.151, 12.793], [-7.992, 4.92, 12.793], [-3.729, 8.613, 12.793], [-5.326, 1.843, 9.854], [-9.589, -1.849, 9.854], [-7.458, 4.304, 9.854], [-3.194, 7.997, 9.854], [-7.458, -4.31, 9.854], [-3.194, -0.618, 9.854], [-2.662, 3.073, 9.853], [-6.925, -0.619, 9.853], [-4.793, 5.535, 9.853], [-9.057, 1.843, 9.853], [-4.793, -3.08, 9.853], [-0.53, 0.612, 9.853], [-4.259, 4.919, 6.96], [-8.522, 1.227, 6.96], [-6.39, 7.38, 6.96], [-10.654, 3.688, 6.96], [-6.39, -1.235, 6.96], [-2.127, 2.457, 6.96], [-1.595, 6.149, 6.959], [-5.858, 2.457, 6.959], [-3.726, 8.611, 6.959], [-7.99, 4.918, 6.959], [-3.726, -0.004, 6.959], [-7.99, -3.696, 6.959]]}}], "notes_on_the_results": {"notes": ["a negative electron barrier means that there is none, and its size is overstated, by up to 0.23 eV, since in the slab's own method, which has no spin–orbit coupling, that band begins to fill so much later"]}, "run_times": ["starting structure from the learned potential PET-MAD, 2 runs (83 to 95 atoms): 28 to 30 s each on 16 vCPUs (AMD EPYC).", "r²SCAN+rVV10 relaxation in our DFT code, 2 runs (83 to 95 atoms): 1,241 to 2,136 s each on 16 vCPUs (AMD EPYC, Intel Xeon).", "r²SCAN+rVV10 single point in our DFT code, 2 runs (83 to 95 atoms): 189 to 194 s each on 60 vCPUs (AMD EPYC, Intel Xeon).", "r²SCAN+rVV10 single points on the whole and its two parts in our DFT code, 2 runs (83 to 95 atoms): 533 to 905 s each on 16 vCPUs (Intel Xeon)."]}